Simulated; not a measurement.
{"formula": "MnSnTeO6", "space_group": "P321", "property": "band gap", "method": {"name": "HSE06, without phonons or spin–orbit coupling, but for the values that name the coupling", "program": "dft", "known_error": "In our tests on eight chalcogenides of divalent manganese, HSE06 missed the measured gap by 0.3 eV on average, and was about 1 eV too narrow in the one oxide."}, "notes": ["That is with the moments along c, and is only an estimate, since a magnet's band edges may be other states in the two methods.", "The remaining notes are on the crystal's structure and ground state.", "r²SCAN+U can choose the wrong magnetic order, or give one to a crystal that really has none."], "caution": "The crystal's structure or ground state is in some doubt; see the notes after the results.", "structure": {"cell": {"a": 8.827, "c": 4.809}, "sites": [["Mn", "3e", 0.3722, 0, 0], ["Sn", "3f", 0.7006, 0, 0.5], ["Te", "1a", 0, 0, 0], ["Te", "2d", "1/3", "2/3", 0.4913], ["O", "6g", 0.0951, 0.2073, 0.2249], ["O", "6g", 0.1254, 0.5908, 0.2712], ["O", "6g", 0.2243, 0.4548, 0.7144]], "relaxed_in": "r²SCAN+U (U = 1.7 eV on Mn)", "starting_structure": "a calculated one from the Open Quantum Materials Database"}, "values": {"band_gap_eV": 2.05, "gap_type": "direct", "valence_top_at": "Γ", "conduction_bottom_at": "Γ", "least_direct_gap_eV": 2.05, "band_gap_with_spin_orbit_eV": 2.06, "sizes_of_the_largest_moments_within_atomic_spheres_μB": {"Mn": 4.25}}, "measured": ["Measured: ordered moment 5.1 μB (chiral trigonal, MnSb2O6 type, for Mn, 3 K, neutron powder diffraction)."], "ground_state": {"method": "r²SCAN+U", "program": "dft", "energy_above_hull_meV_per_atom": 0, "band_gap_eV": 1.15, "band_gap_with_spin_orbit_eV": 1.16, "magnetic_order": "ferrimagnetic", "kind_of_order_is_decided_in_this_method": false}, "notes_on_the_results": {"notes": ["Both edges belong to the majority spin.", "The gap with spin–orbit coupling is HSE06's, plus the 0.01 eV that the coupling adds to the gap in r²SCAN+U on this structure.", "The remaining notes are on the crystal's structure and ground state.", "The magnetic order is undecided, since the lowest states are too close to rank with confidence.", "The gap depends on the order: in r²SCAN+U and on the same k-points, another state, with opposed spins and no net moment, has a gap that is 0.23 eV wider."]}, "run_times": {"this_property": ["HSE06 single point with band energies (27 atoms, 36 k-points, bands at 4 k-points, spin-polarised): 2.5 min on 16 vCPUs (AMD EPYC)."]}}